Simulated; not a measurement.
{"material": "amorphous Hf₅₈Si₂₇Al₁₅ oxide", "nominal_atomic_percent": {"Al": 5.13, "Hf": 19.83, "O": 65.81, "Si": 9.23}, "how_its_cells_were_made": "The learned potential PET-MAD-S 1.6 cooled 6 melts of about 100 atoms (starting temperature 4300 to 4500 K) at 96 to 98 K/ps, with its pressure corrected to DFT's, to 45% of their starting temperature, and then to 300 K in a few ps. VASP, in r²SCAN+rVV10 without spin, then relaxed each glass's atoms and volume at 0 K. Springs kept the hot anions from pairing. So fast a quench leaves more disorder than a real glass has, and the composition may really crystallise or unmix.", "cells": 6, "density": {"method": "The volume that VASP's r²SCAN+rVV10 gave after the learned potential's quench.", "known_error": "It was 4% from the measured density (root mean square) in 45 oxide glasses and dense films.", "g_per_cm3": 6.53}, "thermal_conductivity": {"method": "Calculated by the harmonic theory of Allen and Feldman, in r²SCAN+rVV10 without spin, by our plane-wave PAW DFT code. That relaxed each cell's atoms again at its volume, to 0.003 eV/Å, and found its force constants by perturbation theory, at 500 eV and Γ. They were interpolated to 4×4×4 wavevectors, with the long-ranged forces of the Born charges. A mode's diffusivity sums its couplings to the others by the heat flux, and we gave that sum's delta function a Gaussian's standard deviation of 1.2 to 1.3 meV, which is four spacings of the lower half of the modes. The modes have Bose–Einstein statistics, and the structure is frozen at every temperature. Anharmonicity, the long free paths of sound waves, any electrons' heat and a film's interfaces are left out.", "known_error": "It usually reads low, and it failed its check on films. For about 55 bulk oxide glasses at room temperature, it gave a median 0.8 of the measured value, and 0.65 to 1.1 for eight in ten. About a quarter of those were measured as diffusivities, which we multiplied by our own heat capacities. For 19 oxide and nitride films the median was 0.8 too, but that range was 0.5 to 1.6, and it predicted the changes between one laboratory's films no better than assuming none. In–Zn and In–Ga–Zn oxides read 0.45 to 0.75, and no oxide of Hf or Zr could be checked. Other temperatures are nearly unchecked, and the cold values can be much lower still, as Si₃N₄'s was at 100 K.", "numerical_tests": "In tests on three to fourteen oxide cells each, other k-points, a higher cutoff or HSE06 moved the value at 300 K by under 2%. Twice the atoms moved Al₂O₃'s by 2%, and SiO₂'s by −1 ± 8%. VASP's force constants, with our own sum, agreed within 3% in two cells.", "at_300_k_w_per_m_k": 0.696, "its_standard_error_over_the_cells": 0.02, "by_cell_at_300_k_w_per_m_k": {"1": 0.764, "2": 0.646, "3": 0.647, "4": 0.677, "5": 0.721, "6": 0.718}, "thermal_diffusivity_at_300_k_mm2_per_s": 0.307, "by_temperature_w_per_m_k": {"100 K": 0.333, "150 K": 0.463, "200 K": 0.564, "250 K": 0.64, "300 K": 0.696, "400 K": 0.769, "500 K": 0.812, "600 K": 0.839}}, "minimum_thermal_conductivity": {"method": "Cahill and Pohl's formula, for comparison, with the speeds of sound from Voigt's averages of VASP's r²SCAN+rVV10 elastic constants. For those a learned potential proposed how the ions follow a strain.", "known_error": "For about 75 oxides and nitrides, the value at 300 K was a median 1.0 times the measured one, and 0.7 to 1.6 for eight in ten. Such cells' Young's moduli average about a fifth under the measured ones, so the speeds are probably a tenth low.", "longitudinal_and_transverse_speeds_km_per_s": [4.79, 2.59], "at_300_k_w_per_m_k": 0.92, "at_high_temperature_w_per_m_k": 1.0}, "thermodynamics": {"method": "Our harmonic sums over the same r²SCAN+rVV10 modes of our DFT code, at constant volume.", "known_error": "They weren't checked against measurements. They leave out anharmonicity, expansion, the glass transition and the configurational entropy.", "heat_capacity_j_per_g_k": {"100 K": 0.137, "150 K": 0.208, "200 K": 0.266, "250 K": 0.312, "300 K": 0.348, "400 K": 0.396, "500 K": 0.427, "600 K": 0.446}, "vibrational_entropy_at_300_k_j_per_k_and_mole_of_atoms": 17.8, "zero_point_energy_mev_per_atom": 80.8}, "vibrations": {"method": "Our sums over the same harmonic r²SCAN+rVV10 modes and Allen–Feldman diffusivities of our DFT code, with the cells pooled. A participation ratio is 1 where all atoms share a mode's energy equally.", "known_error": "They weren't checked against measurements. In four cells of various glasses, VASP's wavenumbers agreed within about 5 cm⁻¹ (root mean square). So small a cell describes the lowest band poorly, and overstates a localised mode's participation ratio.", "columns": ["per cent of the modes", "their mean diffusivity in mm²/s", "per cent of the conductivity at 300 K", "their mean participation ratio at Γ", "per cent of the infrared intensity at Γ, by the Born charges of every cell"], "by_wavenumber_per_cm": {"0 to 100": [8.3, 0.532, 20.7, 0.2, 0.5], "100 to 200": [15.9, 0.332, 23.8, 0.29, 3.0], "200 to 300": [13.9, 0.271, 15.8, 0.38, 8.5], "300 to 400": [13.0, 0.269, 13.1, 0.37, 13.4], "400 to 500": [12.6, 0.279, 11.4, 0.34, 15.3], "500 to 600": [10.9, 0.255, 7.5, 0.31, 14.5], "600 to 700": [6.8, 0.258, 3.9, 0.24, 9.9], "700 to 800": [5.5, 0.199, 2.0, 0.18, 7.9], "800 to 900": [4.2, 0.128, 0.7, 0.11, 7.3], "900 to 1000": [4.3, 0.125, 0.6, 0.11, 8.0], "1000 to 1100": [3.3, 0.164, 0.4, 0.09, 8.9], "1100 to 1200": [1.0, 0.144, 0.1, 0.04, 2.8]}}, "dielectric_response": {"method": "Perturbation theory in r²SCAN+rVV10 by our DFT code, on a shifted 2×2×2 mesh, with the ions' part from the harmonic modes at Γ. One soft mode can dominate that part in a cell, so these are medians over every cell.", "known_error": "These weren't themselves checked against measurements. In 356 oxide cells both constants were a median 2% above those of a method in VASP, whose static constant erred by about 25% against measured oxides. That one was 1.6 to 1.8 times too high for five of nine films with much La or Zr, and only 0.4 to 0.6 of the four highest measured constants, those of Nb₂O₅, SrTa₂O₆, LaLuO₃ and a bismuth borate.", "electronic_dielectric_constant": 3.44, "static_dielectric_constant": 11.8, "mean_born_charges_e": {"Al": 2.92, "Hf": 4.75, "O": -2.14, "Si": 3.47}}, "run_times": ["r²SCAN+rVV10 relaxation, perturbation theory with a field and Allen–Feldman sums in our DFT code, 6 runs (97 to 102 atoms): 552 to 705 s each on 16 vCPUs (AMD EPYC)."]}